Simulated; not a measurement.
{"formula": "TiVO4", "space_group": "C222_1", "property": "Bader charges", "method": {"name": "r²SCAN+U (U = 1.4 eV on Ti and 1 eV on V), with Bader's analysis of the density", "program": "our DFT code", "known_error": "In our tests on over 100 crystals, our DFT code's and VASP's mean charges of an element differed by 0.01 e in the median, and by about 0.3 e at most, in perchlorates, where our DFT code's match a calculation with all the electrons."}, "notes": ["A Bader charge is not an oxidation state: in a salt it's usually smaller, and in an alloy it also counts how the atoms share the space.", "Our own script averages the atoms' charges, and gives any maximum of the density on a bond between two like atoms of a non-metal or metalloid to those atoms.", "The remaining notes are on the crystal's structure and ground state.", "r²SCAN+U can choose the wrong magnetic order, or give one to a crystal that really has none.", "A U can give moments to a compound with one d electron that really has none, as it does the metal SrVO₃, and VO₂, whose ions really pair."], "structure": {"cell": {"a": 5.295, "b": 9.607, "c": 5.304}, "sites": [["Ti", "4a", 0.2399, 0, 0], ["V", "4b", 0, 0.2549, 0.25], ["O", "4b", 0, 0.0372, 0.25], ["O", "4b", 0, 0.4493, 0.25], ["O", "8c", 0.2451, 0.2098, 0.0144]], "relaxed_in": "r²SCAN+U (U = 1.4 eV on Ti and 1 eV on V)", "starting_structure": "a calculated one from the Materials Project"}, "values": {"mean_charges_e": {"Ti": 2.41, "V": 2.24, "O": -1.16}, "mean_basin_volumes_Å3": {"Ti": 6.9, "V": 7.0, "O": 13.4}}, "ground_state": {"method": "r²SCAN+U", "program": "our DFT code", "energy_above_hull_meV_per_atom": 30, "magnetic_order": "ferromagnetic"}, "notes_on_the_results": {"notes": ["The remaining notes are on the crystal's structure and ground state.", "Another structure of this formula, one from Alexandria in space group C2/m, lies 25 meV per atom below the crystal."]}, "run_times": {"this_property": ["Our DFT code, r²SCAN+U single point with Bader charges (12 atoms, 300 k-points, spin-polarised): 83 s on 4 vCPUs (AMD EPYC)."]}}